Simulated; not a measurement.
{"series": "Splitting the dimer of M(OH)4, in the gas", "what_changes": "the central atom, M", "about": "These values are gathered from the members' own records, and the series may have further members that aren't given here. A pair of members is compared in the methods that have both. The methods disagree on it if two put it in opposite orders, each by more than any stated margin, and it's otherwise too close to tell if one is within that margin. Signs are counted likewise. A percentage is null where the mean size is within the margin. Agreement between methods doesn't show that they're right.", "quantities": [{"quantity": "the reaction's enthalpy at 298 K, in kJ/mol", "methods_and_checks": ["Single points, in Gaussian bases, on PBE0-D3(BJ) structures, with shared vibrational and spin–orbit terms. CCSD(T) is in a triple-zeta basis, with MP2's correction to quadruple zeta. A member may never have been made. The check that follows covers only the members that are marked as within it. On 20 measured enthalpies of splitting dimers (halides of Li, Na, K, Al, Ga, In, Sn and Fe, and Al2Me6), ωB97M-V is off by a mean of 5 kJ/mol (3.1%), and passes the marks that were set beforehand."], "members": [{"member": "Ti(OH)4", "note": "The dimer is bridged by 2 OH.", "ωB97M-V": 82.6, "PBE0-D3(BJ)": 76.6, "r²SCAN-D4": 83.5, "ωB97M(2)": 91.1, "CCSD(T)": 104.4}, {"member": "Zr(OH)4", "note": "The dimer is bridged by 2 OH.", "ωB97M-V": 136.7, "PBE0-D3(BJ)": 128.5, "r²SCAN-D4": 138.6, "ωB97M(2)": 141.5, "CCSD(T)": 147.1}, {"member": "Hf(OH)4", "note": "The dimer is bridged by 2 OH.", "ωB97M-V": 147.5, "PBE0-D3(BJ)": 136.1, "r²SCAN-D4": 143.5, "ωB97M(2)": 155.4, "CCSD(T)": 154.3}, {"member": "V(OH)4", "note": "The dimer is bridged by 2 OH. In ωB97M-V the broken-symmetry singlet (a mixture of spins, with ⟨S²⟩ = 1.01 in ωB97M-V) of [V(OH)4]2 is only 0 kJ/mol higher, which is too little to be sure of its spin.", "ωB97M-V": 91.3, "PBE0-D3(BJ)": 85.8, "r²SCAN-D4": 96.4, "ωB97M(2)": 100.6, "CCSD(T)": 110.8}, {"member": "Mo(OH)4", "note": "The dimer is bridged by 2 OH. In ωB97M-V the broken-symmetry singlet (a mixture of spins, with ⟨S²⟩ = 2.01 in ωB97M-V) of [Mo(OH)4]2 is only 0 kJ/mol higher, which is too little to be sure of its spin.", "ωB97M-V": 185.8, "PBE0-D3(BJ)": 175.9, "r²SCAN-D4": 177.9, "ωB97M(2)": 193.7, "CCSD(T)": 197.8}, {"member": "Sn(OH)4", "note": "The dimer is bridged by 2 OH.", "ωB97M-V": 127.0, "PBE0-D3(BJ)": 117.8, "r²SCAN-D4": 133.4, "ωB97M(2)": 125.2, "CCSD(T)": 124.9}], "agreement": {"margin": 4.0, "all methods": {"on_each_member's_sign": {"agree": 6, "disagree": 0}, "on_each_pair's_order": {"agree": 15, "disagree": 0}}, "PBE0-D3(BJ) against ωB97M-V": {"on_each_member's_sign": {"agree": 6, "disagree": 0}, "on_each_pair's_order": {"agree": 15, "disagree": 0}, "mean_difference": -8.37, "mean_absolute_difference_as_percent_of_the_mean_size": 6.5, "mean_absolute_difference_in_changes_between_members_as_percent_of_their_mean_size": 6.1}, "r²SCAN-D4 against ωB97M-V": {"on_each_member's_sign": {"agree": 6, "disagree": 0}, "on_each_pair's_order": {"agree": 15, "disagree": 0}, "mean_difference": 0.4, "mean_absolute_difference_as_percent_of_the_mean_size": 3.4, "mean_absolute_difference_in_changes_between_members_as_percent_of_their_mean_size": 14.4}, "ωB97M(2) against ωB97M-V": {"on_each_member's_sign": {"agree": 6, "disagree": 0}, "on_each_pair's_order": {"agree": 15, "disagree": 0}, "mean_difference": 6.1, "mean_absolute_difference_as_percent_of_the_mean_size": 5.2, "mean_absolute_difference_in_changes_between_members_as_percent_of_their_mean_size": 9.6}, "CCSD(T) against ωB97M-V": {"on_each_member's_sign": {"agree": 6, "disagree": 0}, "on_each_pair's_order": {"agree": 15, "disagree": 0}, "mean_difference": 11.4, "mean_absolute_difference_as_percent_of_the_mean_size": 9.4, "mean_absolute_difference_in_changes_between_members_as_percent_of_their_mean_size": 22.9}}}]}